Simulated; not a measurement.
{"formula": "Cu3Zn4Ga", "space_group": "Pmma", "property": "relaxed structure and formation energy", "method": {"name": "r²SCAN", "program": "dft", "known_error": "On alloys and other crystals with few anions or none in our tests, it missed measured formation enthalpies by 0.05 eV per atom and volumes by 1.5% on average. Its competing phases and elements may have used any of our builds. Put on one zero, their energies agreed within 0.13 meV per atom in nine of ten, but about one magnetic run in fifty ended in another state."}, "notes": ["A learned potential took the relaxation's first steps, and DFT finished it. No distortion of lower symmetry was looked for, except any that an order of spins or orbitals brings, so the crystal may be unstable against one.", "The hull is built from a list of measured and predicted phases of these elements, in the same method. Most of those were relaxed by a learned potential and then loosely by DFT, which in a few left the potential's cell as it was.", "In our tests the cohesive energies of 22 transition metals missed by 0.4 eV per atom on average, and a compound carries its elements' errors in proportion.", "The states at the Fermi level are averaged over about 0.1 eV.", "A label such as Cu1 counts that element's sites, in the structure's order.", "The formation energy is relative to fcc Cu, hcp Zn and α-Ga.", "Our list of phases has no other structure of this formula, so none was compared."], "structure": {"cell": {"a": 8.487, "b": 5.363, "c": 4.579}, "sites": [["Cu", "2a", 0, 0, 0], ["Cu", "2e", 0.25, 0, 0.339], ["Cu", "2f", 0.25, 0.5, 0.3315], ["Zn", "4h", 0, 0.2426, 0.5], ["Zn", "4k", 0.25, 0.2413, 0.8378], ["Ga", "2b", 0, 0.5, 0]], "relaxed_in": "r²SCAN", "before_relaxation": {"source": "a calculated one from the Alexandria database", "space_group": "Pmma", "cell": {"a": 8.572, "b": 5.573, "c": 4.584}, "sites": [["Cu", "2a", 0, 0, 0], ["Cu", "2e", 0.25, 0, 0.345], ["Cu", "2f", 0.25, 0.5, 0.3394], ["Zn", "4h", 0, 0.242, 0.5], ["Zn", "4k", 0.25, 0.2404, 0.8469], ["Ga", "2b", 0, 0.5, 0]]}}, "values": {"formation_energy_eV_per_atom": -0.057, "energy_above_hull_meV_per_atom": 64, "cohesive_energy_eV_per_atom": 2.61, "band_gap_eV": 0.0, "states_at_fermi_level_per_eV_per_atom": 0.22, "unenhanced_sommerfeld_coefficient_mJ_per_K2_per_mol_of_atoms": 0.51, "density_g_per_cm3": 8.32, "volume_Å3_per_atom": 13.02, "magnetic_order": "none", "dimensions_of_bonding": 3, "is_polar": false, "nearest_neighbours_Å": {"Cu–Zn": 2.59, "Zn–Zn": 2.59, "Cu–Ga": 2.61}, "neighbours": {"Cu1": "8 Zn (4 at 2.59 and 4 at 2.63 Å), 2 Cu at 2.63 Å and 2 Ga at 2.68 Å [cuboctahedron]", "Cu2": "8 Zn (4 at 2.60, 2 at 2.62 and 2 at 2.63 Å) and 4 Cu (2 at 2.63 and 2 at 2.68 Å) [anticuboctahedron]", "Cu3": "2 Ga at 2.61 Å, 8 Zn (6 at 2.65 and 2 at 2.70 Å) and 2 Cu at 2.68 Å [anticuboctahedron]", "Zn1": "6 Cu (2 at 2.60, 2 at 2.63 and 2 at 2.65 Å), 4 Zn (1 at 2.60, 2 at 2.63 and 1 at 2.76 Å) and 2 Ga at 2.67 Å [cuboctahedron]", "Zn2": "4 Zn (1 at 2.59, 2 at 2.63 and 1 at 2.77 Å), 6 Cu at 2.59 to 2.70 Å and 2 Ga at 2.64 Å [anticuboctahedron]", "Ga": "4 Cu (2 at 2.61 and 2 at 2.68 Å) and 8 Zn (4 at 2.64 and 4 at 2.67 Å) [cuboctahedron]"}, "lowest_mixture_of_other_formulas": [{"formula": "Cu5Zn8", "space_group": "I-43m", "share_of_atoms": 0.438, "formation_energy_eV_per_atom": -0.126, "structure_is_from": "the Materials Project"}, {"formula": "Cu2ZnGa2", "space_group": "P-3m1", "share_of_atoms": 0.312, "formation_energy_eV_per_atom": -0.12, "structure_is_by_analogy": true}, {"formula": "Cu17Zn35", "space_group": "P1", "share_of_atoms": 0.25, "formation_energy_eV_per_atom": -0.115, "structure_is_from": "the Materials Project"}], "energy_above_that_mixture_meV_per_atom": 64}, "notes_on_the_results": {"notes": ["No lower state came from starting with parallel spins."]}, "run_times": {"relaxation_and_ground_state": ["The learned potential PET-MAD, first guess at the structure, which DFT may not use (16 atoms): 12 s on 4 vCPUs (AMD EPYC).", "r²SCAN single point, 2 runs (16 atoms): 22 s (150 k-points, light settings) and 26 s (48 k-points, spin-polarised) on 4 vCPUs (Intel Xeon).", "r²SCAN single point, 3 runs (16 atoms): from 14 s (432 k-points) to 19 s (150 k-points, spin-polarised, light settings) on 16 vCPUs (Intel Xeon), summing to 47 s.", "r²SCAN relaxation, 2 runs (16 atoms): 17 s (180 k-points, 5 steps) and 33 s (432 k-points, 4 steps) on 16 vCPUs (Intel Xeon).", "r²SCAN single point with band energies (16 atoms, 224 k-points, bands at 210 k-points): 37 s on 16 vCPUs (Intel Xeon).", "Together these used 40 vCPU-minutes."]}}